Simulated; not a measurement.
{"formula": "AlV4S8", "space_group": "F-43m", "property": "relaxed structure and ground state", "method": {"name": "SCAN", "program": "VASP 6.6.1", "in_general": "The crystal is relaxed with density functional theory in VASP, a plane-wave PAW code, using SCAN, a meta-GGA functional, with spin. DFT starts from a learned potential's guess (PET-MAD or PET-OMat) where that lies near the starting structure, and from the starting structure too where the guess goes far. A few collinear magnetic orders are tried wherever a moment survives, and the relaxation keeps the starting symmetry unless such an order lowers it. All this is at 0 K, for perfectly ordered crystals, without zero-point energy, spin–orbit coupling, a Hubbard U or long-range dispersion forces. VASP gives the energies, forces and stresses, and our own optimiser moves the atoms and the cell, with the stress corrected for the finite cutoff.", "caveats": ["The ground state's runs didn't search the filling of the open d or f shell, so a state of lower energy, perhaps with a gap, may have been missed."]}, "notes": ["The V ions lie on a symmetry axis with their d level partly filled, and no run started from a Jahn–Teller distortion that alternates from ion to ion. So SCAN could have missed a gap that needs such a distortion, or an order of the orbitals or charges."], "values": {"volume_Å3_per_atom": 17.44, "density_g_per_cm3": 3.57, "formation_energy_eV_per_atom": -1.208, "band_gap_eV": 0.0, "magnetic_order": "ferromagnetic", "net_spin_moment_μB_per_formula_unit": 5.0, "largest_atomic_spin_moment_μB": 1.14}, "structure": {"cell": {"a": 9.679}, "sites": [["Al", "4a", 0, 0, 0], ["V", "16e", 0.3939, 0.3939, 0.3939], ["S", "16e", 0.1346, 0.1346, 0.1346], ["S", "16e", 0.6285, 0.6285, 0.6285]], "relaxed_in": "SCAN", "starting_structure": "a calculated one from the Materials Project", "before_relaxation": {"space_group": "F-43m", "cell": {"a": 9.713}, "sites": [["Al", "4a", 0, 0, 0], ["V", "16e", 0.3944, 0.3944, 0.3944], ["S", "16e", 0.1354, 0.1354, 0.1354], ["S", "16e", 0.6293, 0.6293, 0.6293]]}}, "notes_on_the_results": {"notes": ["Relaxed AlV₄S₈: space group F-43m, 13 atoms in the primitive cell, 17.44 Å³ per atom, 3.57 g/cm³", "Neighbours: Al has 4 S at 2.26 Å [AlS₄ tetrahedron]. V has 6 S (3 at 2.29 and 3 at 2.54 Å) and 3 V at 2.90 Å [VS₆ octahedron, uneven bonds, angles 77 to 100°]. S1 has 1 Al at 2.26 Å and 3 V at 2.54 Å. S2 has 3 V at 2.29 Å.", "Formation energy: −1.208 eV per atom, from fcc Al (space group Fm-3m), bcc V (space group Im-3m, ferromagnetic in SCAN, unlike the real metal) and orthorhombic S₈ (space group Fddd).", "Magnetism: ferromagnetic, with a net moment of 5.00 μB per formula unit (μ₀M = 0.257 T). The moments within atomic spheres, whose radii are about 0.4 of each atom's shortest bond and so grow with it, are V 1.14, S1 −0.04, S2 −0.09 μB.", "This is the lowest state found from six collinear starts. On the structure relaxed from parallel spins, rougher runs with fewer k-points give the states these energies in meV per V, by the share of V–V pairs that are opposed: parallel, 0; none at 2.90 Å, 2/3 at 3.94 Å and 2/3 at 5.95 Å, +12.9; 2/3 at 2.90 Å, none at 3.94 Å and 2/3 at 5.95 Å, +87; 2/3 at 2.90 Å, 2/3 at 3.94 Å and 1/3 at 5.95 Å, +95. With each relaxed and with the full k-points, the best other state lies 11.9 meV per V higher. The list leaves out further states, from +97 up.", "Band gap (SCAN): none, so it is a metal. The density of states at the Fermi level, averaged over about 0.1 eV, is 0.22 per eV per atom. Its spin polarisation is 100%, in favour of the minority spin. It is a half-metal: the majority spin has a gap of 1.14 eV, with the Fermi level 0.77 eV above the gap's lower edge."]}, "run_times": {"this_calculation": ["VASP, SCAN single point, 4 runs (13 atoms, light settings): from 3.5 min (5×5×5 k-mesh) to 7.6 min (128 k-points, spin-polarised) on 4 vCPUs (AMD EPYC), summing to 22 min.", "VASP, SCAN single point, 6 runs (spin-polarised): from 4.7 min (13 atoms, 5×5×5 k-mesh, light settings) to 35 min (26 atoms, 108 k-points) on 16 vCPUs, summing to 80 min.", "The learned potential PET-OMat, finite-difference Hessian to precondition DFT's relaxation, 3 runs: from 9 s (13 atoms) to 17 s (26 atoms) on 4 vCPUs, summing to 41 s.", "VASP, SCAN relaxation (13 atoms, 5×5×5 k-mesh, spin-polarised, 4 steps): 12 min on 16 vCPUs (Intel Xeon).", "VASP, SCAN relaxation, 2 runs (26 atoms, 75 k-points, spin-polarised): 35 min (4 steps) and 2.7 h (7 steps) on 32 vCPUs (Intel Xeon).", "VASP, SCAN single point with band energies (13 atoms, 6×6×6 k-mesh, bands at 40 k-points, spin-polarised): 12 min on 16 vCPUs (Intel Xeon).", "Together these used 134 vCPU-hours."]}}